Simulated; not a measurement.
{"material": "AlN with Lu on 16.7% of the cation sites, as a (0001) film at 0% biaxial strain", "series": ["AlN with 8 X on cation sites, in a cell of 48 formula units, as a film at 0% strain: the element X changes", "AlN with n Lu on cation sites, in a cell of 48 formula units, as a film at 0% strain: the number n changes", "AlN with 8 Lu on cation sites, in a cell of 48 formula units, as a film: the strain changes"], "method": "Plane-wave PAW DFT in our DFT code, with static nuclei, in a neutral periodic cell of 48 formula units, Al40Lu8N48. Structures were searched with the learned potential PET-MAD, which also proposed the steps, and relaxed on r²SCAN+rVV10's forces at the k-point (¼, ¼, ¼). Values in r²SCAN, PBEsol and LDA are each relaxed again in that functional, on its own lattice, and HSE06's are single points on the r²SCAN+rVV10 structures. Energies, gaps and charges are taken on four k-points that include Γ, after a search for lower electronic states, which also tries spin in the main method, and in the others if the gap is narrow. A gap is between the last filled and the first empty level there, a defect's included. The smooth cutoff is centred at 570 eV, or 510 eV in HSE06. The film is a bulk cell with no surfaces, whose plane is held at this strain from the same composition's stress-free wurtzite phase (positive is tensile). Its height is free. The cations are in one fixed quasi-random arrangement. Coordinations are Hoppe's effective ones, with their weighted bond lengths. The layered structure is the wurtzite's own cell, relaxed with each column's mean buckling held at zero, so it needn't be a minimum. Two cells' levels are lined up by the mean electrostatic potential at their N atoms. There is no vibrational, surface or interface energy.", "known_errors": ["The checks against measurements give mean differences, for r²SCAN+rVV10 unless another method is named. Our marks were set beforehand. A value's is in brackets, and changes between compositions or stresses have to be within 50% of their size, with 80% going the right way.", "The lattice constant a, against AlScN and GaScN films: 0.8% off on 13 values (mark 1%); the changes are 31% off; 9 of 9 go the right way. This met our marks.", "The ratio c/a, against AlScN, AlBN, GaScN and ZnMgO films: 0.9% off on 20 values (mark 1.5%); the changes are 33% off; 12 of 12 go the right way. This met our marks.", "The HSE06 gap, against AlScN, AlBN, AlYN and ZnMgO films: 12% off on 13 values (mark 10%); the changes are 39% off; 7 of 8 go the right way. This missed our marks.", "The dopant's share past which rock salt is lower than wurtzite, against where it first appears in films: 33% off on 4 values (mark 25%). This missed our marks. It's 49% against 35 to 40% in AlScN, 37% against 58% in ZnMgO, and 19% against 30% in AlCrN.", "Other dopants weren't checked, nor the effects of vacancies or strain.", "VASP's r²SCAN+rVV10 differs by 1% on 7 energies (of 339 meV per formula unit on average).", "In undoped crystals, on 33 energies (of 350 meV per formula unit on average), the differences from the RPA are 3% for r²SCAN+rVV10, 5% for r²SCAN, 9% for PBEsol, 6% for LDA and 4% for HSE06.", "A doped cell's stress-free phases are searched twice, the second time harder. So a lower form may remain.", "Another quasi-random arrangement of the dopants changed 36 energies between phases by 5% on average, and 27 meV per formula unit at most."], "energy_over_the_wurtzite_phase_meV_per_formula_unit": {"layered hexagonal (held flat)": {"r²SCAN+rVV10": 381.4, "r²SCAN": 386.7, "PBEsol": 340.2, "LDA": 345.8, "HSE06": 387.4, "methods_agree_on_the_sign": "yes"}}, "lowest_of_these": {"r²SCAN+rVV10": "wurtzite", "r²SCAN": "wurtzite", "PBEsol": "wurtzite", "LDA": "wurtzite", "HSE06": "wurtzite"}, "changes": {"from": "AlN with Lu on 16.7% of the cation sites, stress-free", "the layered hexagonal (held flat) phase's energy over the wurtzite phase's, in meV per formula unit": {"r²SCAN+rVV10": 178.2, "r²SCAN": 173.4, "PBEsol": 177.4, "LDA": 186.4, "HSE06": 182.6, "methods_agree_on_the_sign": "yes"}, "the wurtzite phase's gap, in eV": {"r²SCAN+rVV10": 0.0, "r²SCAN": 0.0, "PBEsol": 0.0, "LDA": 0.0, "HSE06": 0.0, "methods_agree_on_the_sign": "too close to tell"}, "the wurtzite phase's last filled and first empty levels, in eV": {"HSE06": [0.0, 0.0]}}, "phases": {"wurtzite": {"search": "PET-MAD relaxed 17 starts, of which 17 kept this phase, and r²SCAN+rVV10 refined 1.", "r²SCAN+rVV10": {"a_A": 3.207, "c_A": 5.047, "c_over_a": 1.574, "mean_u": 0.3865, "least_and_most_buckling_of_a_column_A": [0.27, 0.67], "volume_per_cation_site_A3": 22.48, "by_element": {"Al": {"coordination": 4.0, "bond_A": 1.904, "bader_charge_e": 2.49}, "Lu": {"coordination": 4.0, "bond_A": 2.15, "bader_charge_e": 1.93}, "N": {"coordination": 3.8, "bond_A": 1.922, "bader_charge_e": -2.4}}, "mean_stress_in_the_plane_GPa": 0.0}, "r²SCAN": {"a_A": 3.211, "c_A": 5.056}, "PBEsol": {"a_A": 3.214, "c_A": 5.048}, "LDA": {"a_A": 3.189, "c_A": 5.004}, "gap_eV": {"r²SCAN+rVV10": 4.15, "r²SCAN": 4.17, "PBEsol": 3.51, "LDA": 3.75, "HSE06": 4.92}}, "layered hexagonal (held flat)": {"r²SCAN+rVV10": {"a_A": 3.207, "c_A": 4.563, "c_over_a": 1.423, "mean_u": 0.5, "least_and_most_buckling_of_a_column_A": [0.0, 0.0], "volume_per_cation_site_A3": 20.32, "by_element": {"Al": {"coordination": 3.4, "bond_A": 1.835, "bader_charge_e": 2.52}, "Lu": {"coordination": 4.4, "bond_A": 2.112, "bader_charge_e": 1.9}, "N": {"coordination": 3.3, "bond_A": 1.855, "bader_charge_e": -2.41}}, "mean_stress_in_the_plane_GPa": -28.2}, "r²SCAN": {"a_A": 3.211, "c_A": 4.585}, "PBEsol": {"a_A": 3.214, "c_A": 4.546}, "LDA": {"a_A": 3.189, "c_A": 4.492}, "gap_eV": {"r²SCAN+rVV10": 2.6, "r²SCAN": 2.65, "PBEsol": 2.09, "LDA": 2.01, "HSE06": 3.35}, "last_filled_and_first_empty_levels'_shifts_from_the_wurtzite_phase_eV": {"HSE06": [1.46, -0.11]}}}, "r²SCAN+rVV10_structure_of_the_wurtzite_phase": {"cell_A": [[9.621, 0.0, 0.0], [0.0, 11.11, 0.0], [0.0, 0.0, 10.093]], "fractional_positions": {"Al": "0.0024 0.0006 0.0001; 0.1630 0.2472 0.9987; 0.9980 0.1623 0.2491; 0.1609 0.4087 0.2472; 0.9934 0.0003 0.5009; 0.1569 0.2504 0.4992; 0.9975 0.1662 0.7498; 0.1608 0.4100 0.7534; 0.0076 0.5038 0.9961; 0.1584 0.7549 0.0028; 0.0035 0.6736 0.2502; 0.1572 0.9232 0.2477; 0.9948 0.4995 0.5068; 0.1546 0.7567 0.5016; 0.9961 0.6680 0.7500; 0.1579 0.9214 0.7542; 0.3285 0.9993 0.0023; 0.4993 0.2508 0.0051; 0.3294 0.1731 0.2459; 0.5065 0.4025 0.2509; 0.5055 0.2442 0.4955; 0.3293 0.1601 0.7532; 0.3300 0.4905 0.0128; 0.4983 0.7528 0.9984; 0.5045 0.9253 0.2537; 0.5095 0.7546 0.5086; 0.4993 0.9194 0.7503; 0.8342 0.2508 0.9952; 0.6704 0.1610 0.2551; 0.6746 0.9978 0.5031; 0.8338 0.2494 0.5055; 0.6685 0.1648 0.7451; 0.8396 0.4184 0.7537; 0.6648 0.4994 0.9978; 0.8436 0.7503 0.9973; 0.8395 0.9196 0.2543; 0.6765 0.5004 0.5100; 0.8353 0.7496 0.5061; 0.6758 0.6722 0.7531; 0.8407 0.9149 0.7476", "Lu": "0.3305 0.0030 0.4908; 0.5036 0.4054 0.7470; 0.3287 0.6719 0.2375; 0.3293 0.4938 0.4810; 0.3274 0.6709 0.7506; 0.6690 0.0012 0.9927; 0.8418 0.4138 0.2456; 0.6695 0.6720 0.2463", "N": "0.9978 0.0039 0.1888; 0.1590 0.2463 0.1870; 0.9952 0.1638 0.4411; 0.1358 0.4066 0.4326; 0.9979 0.0048 0.6898; 0.1634 0.2456 0.6918; 0.9986 0.1654 0.9386; 0.1666 0.4119 0.9433; 0.0234 0.5152 0.1817; 0.1485 0.7671 0.1865; 0.9971 0.6635 0.4420; 0.1430 0.9133 0.4334; 0.0026 0.5006 0.6970; 0.1431 0.7637 0.6885; 0.0035 0.6656 0.9372; 0.1651 0.9188 0.9440; 0.3308 0.0046 0.2005; 0.5043 0.2396 0.1933; 0.3292 0.1915 0.4320; 0.5274 0.4063 0.4438; 0.3271 0.9959 0.7043; 0.4967 0.2215 0.6805; 0.3326 0.1667 0.9452; 0.4954 0.4160 0.9585; 0.3348 0.4744 0.2072; 0.5012 0.7750 0.1799; 0.3325 0.6895 0.4601; 0.5205 0.9121 0.4408; 0.3163 0.4885 0.6911; 0.5190 0.7590 0.6949; 0.3284 0.6611 0.9739; 0.4808 0.9107 0.9354; 0.6718 0.9996 0.2062; 0.8327 0.2305 0.1829; 0.6724 0.1626 0.4450; 0.8342 0.4151 0.4600; 0.6722 0.9983 0.6993; 0.8335 0.2515 0.6947; 0.6643 0.1878 0.9307; 0.8384 0.4194 0.9479; 0.6528 0.4910 0.1819; 0.8523 0.7617 0.1846; 0.6698 0.6647 0.4599; 0.8348 0.9135 0.4456; 0.6850 0.5096 0.6984; 0.8368 0.7518 0.6937; 0.6692 0.6692 0.9474; 0.8541 0.9086 0.9333"}}, "run_times": ["one phase's search with PET-MAD, and its r²SCAN+rVV10 relaxations in our DFT code (96 atoms): 242 s on 4 vCPUs (AMD EPYC).", "one phase's search with PET-MAD, and its r²SCAN+rVV10 relaxations in our DFT code (96 atoms): 133 s on 8 vCPUs (AMD EPYC).", "one phase's r²SCAN+rVV10 relaxations in our DFT code as a clamped film, with starts and steps from PET-MAD (96 atoms): 128 s on 8 vCPUs (AMD EPYC 9755).", "one route's r²SCAN+rVV10 relaxations and elastic bands in our DFT code, with starts and steps from PET-MAD (96 atoms): 754 s on 8 vCPUs (Intel Xeon).", "r²SCAN+rVV10 single points in our DFT code, with a search for lower electronic states and Bader charges (96 atoms): 499 s on 8 vCPUs (Intel Xeon).", "the phases, bands and saddle relaxed again in r²SCAN, in our DFT code, with steps from PET-MAD (96 atoms): 605 s on 8 vCPUs (Intel Xeon).", "r²SCAN single points in our DFT code, with a search for lower electronic states (96 atoms): 66 s on 8 vCPUs (AMD EPYC 9755).", "the phases, bands and saddle relaxed again in PBEsol, in our DFT code, with steps from PET-MAD (96 atoms): 639 s on 8 vCPUs (AMD EPYC).", "PBEsol single points in our DFT code, with a search for lower electronic states (96 atoms): 199 s on 8 vCPUs (Intel Xeon).", "the phases, bands and saddle relaxed again in LDA, in our DFT code, with steps from PET-MAD (96 atoms): 655 s on 8 vCPUs (Intel Xeon).", "LDA single points in our DFT code, with a search for lower electronic states (96 atoms): 52 s on 8 vCPUs (Intel Xeon).", "HSE06 single points in our DFT code, with a search for lower electronic states (96 atoms): 26 s on one H100."]}